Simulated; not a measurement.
{"formula": "Cs2NaFeCl6", "space_group": "Fm-3m", "property": "the electronic and static permittivities, Born charges and optical vibrations at Γ", "method": {"name": "the dielectric response, starting from the crystal as relaxed in PBE", "program": "our DFT code", "run_in": "PBE", "as_run": ["Our DFT code calculated the response to a field and the vibrations at Γ by perturbation theory in PBE, for the relaxed crystal, in its magnetic order and averaged over that order's domains."], "by_quantity": ["birefringence: PBE, of the electrons alone, at long wavelengths; in size", "refractive index: PBE, of the electrons alone, at long wavelengths"], "in_general": "Perturbation theory gives the electronic permittivity and, except in most magnets, the Born charges. Where it can't take the ground state's functional, another stands in. Harmonic vibrations give the ions' part. Against measurements, r²SCAN's electronic permittivity was typically 5% off (HSE06's 2%), at worst 31% high or 66% low, and the top frequency 3%. Across 120 crystals, r²SCAN's static permittivity was typically 4% off below 20, and 21% above. Our DFT code gives the electrons' response and force constants. A repeat uses VASP. Our own scripts take slopes where runs give only forces or Berry phases, impose symmetry and sum rules, find the modes, and apply Gonze and Lee's formulas.", "caveats": ["In our tests r²SCAN's ε∞ was 7% above measurement in GaAs, but 29% in Cu₂O, whose band edge has d states."]}, "notes": ["Our DFT code calculated the response to a field and the vibrations at Γ by perturbation theory in PBE, for the relaxed crystal, in its magnetic order and averaged over that order's domains."], "caution": "Some of these results are doubtful; see the notes after them.", "structure": {"cell": {"a": 10.523}, "sites": [["Cs", "8c", 0.25, 0.25, 0.25], ["Na", "4a", 0, 0, 0], ["Fe", "4b", 0.5, 0.5, 0.5], ["Cl", "24e", 0.27, 0, 0]], "relaxed_in": "PBE", "starting_structure": "a measured one from the Crystallography Open Database"}, "values": {"electronic_permittivity": 3.42, "static_permittivity": 11.0, "refractive_index": 1.849, "birefringence": 0, "lowest_optical_vibration_at_Γ_in_cm⁻¹": 45, "highest_vibration_at_Γ_without_the_longitudinal_shift_in_cm⁻¹": 266, "highest_vibration_at_Γ_with_the_longitudinal_shift_in_cm⁻¹": 266}, "notes_on_the_results": {"notes": ["Electronic permittivity ε∞, with the ions held: 3.42. Well below the gap and above the vibrations, the mean gives a refractive index of 1.849. In PBE, whose gaps are usually too narrow, the least direct gap is only 0.87 eV, so the index and the figures that follow from it may be too large. In our tests r²SCAN's ε∞ was 7% above measurement in GaAs, but 29% in Cu₂O, whose band edge has d states.", "Born charges in e, as means over directions: Cs +1.33, Na +1.55, Fe +3.30, Cl −1.25 (principal values −2.10, −0.83 and −0.83).", "Static permittivity, with the ions free and the cell held: 11.0. Of the 7.57 that the ions add to the mean, 4.12 comes from the vibration at 111 cm⁻¹ (kinetic energy 64% Na and 27% Cl), 2.38 from that at 57 cm⁻¹ (52% Cs, 33% Cl and 11% Fe) and 1.08 from that at 219 cm⁻¹ (62% Cl and 37% Fe). The polar vibrations' mean frequency, weighted by what each adds and taken over inverse squares, is 83 cm⁻¹.", "Optical vibrations at Γ, without the longitudinal shift, in cm⁻¹: 45 (×3), 46 (×3), 57* (×3), 96 (×3), 111* (×3), 144 (×2), 148 (×3), 172* (×3), 219* (×3), 266. Those marked * are infrared-active. The lowest one's kinetic energy is 100% Cl, and the highest one's 100% Cl. With the field that a long polar wave brings, the polar vibrations reach 263 cm⁻¹ at most, so the highest frequency is still the 266 of one that isn't polar."], "on_the_method": {"caveats": ["In PBE, whose gaps are usually too narrow, the least direct gap is only 0.87 eV, so the index and the figures that follow from it may be too large."]}}, "run_times": {"this_calculation": ["Our DFT code, PBE DFPT Γ-point phonons, permittivity and Born charges with their ground state (20 atoms, 36 k-points, 144-point k-mesh for the field's response in a reduced basis, spin-polarised): 8.1 min on 16 vCPUs (AMD EPYC)."]}}